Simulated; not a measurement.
{"formula": "Ta2O5", "space_group": "C2/c", "property": "a dopant's or impurity's charge states, levels and formation energy", "of": {"defect": "Sb on Ta's site"}, "series": ["Guests on Ta's site in Ta2O5 (C2/c)", "Sb on Ta's site in different crystals"], "results": {"r²SCAN": {"method": {"name": "r²SCAN supercell at one k-point, searched from several starting structures in PBEsol, corrected for its size, and set against HSE06's band edges, with the energies of the states that are stable or nearly so from a larger supercell of 168 atoms", "program": "VASP 6.6.1 for the supercells and the alignment of the band edges, and our DFT code for the host's permittivities, gap in HSE06 and competing phases, with our own scripts for the search, the relaxations and the size correction", "known_error": "As it's run here, against 16 measured levels of s and p elements on a site (12 in Si or Ge), this method was 0.09 eV off on average, or 7% of the gap (34% at worst), where guessing mid-gap is 31% off. That passed our mark. It gave no value for 2 more. The tests of the method as it's run here weren't blind: the calculation, and our rules for which values count, were refined after results on those cases had been seen, though nothing was fitted to them. Localised holes have come out as much as 0.8 eV too deep, which for Zn in Ga₂O₃ was 108% of the measured depth. Formation energies were checked only for 8 interstitial 3d metals in Si, and were 0.43 eV (16%) from measured ones on average, and mostly too low.", "formation_energies": "They are VASP's, all raised by 0.19 eV, which is our DFT code's difference from it on single points at a charge of 0, each with its own elements. That is because VASP's PAW files here are lighter."}, "values": {"host_band_gap_in_HSE06_eV": 4.74, "stable_charges": [1, 0, -2], "transition_levels": [{"charges": "+1/0", "rests_on": "the carrier's orbital in the distorted cell without it, which avoids self-interaction", "above_valence_band_eV": 0.82, "below_conduction_band_eV": 3.92, "kind": "hole localised at the defect"}, {"charges": "0/-2", "above_valence_band_eV": 3.81, "below_conduction_band_eV": 0.94}], "formation_energy_with_fermi_level_at_valence_band_top_eV": {"+2": -0.61, "+1": -0.84, "0": -0.02, "-1": 4.18, "-2": 7.59}, "formation_energy_with_fermi_level_in_mid_gap_eV": -0.02, "growth_for_these_energies": {"favours_the_defect": "most", "chemical_potentials_from_elements_at_0_K_eV": {"Sb": -2.33, "Ta": -8.07}, "in_equilibrium_with": ["solid TaSbO₅ from our own calculations"]}, "unpaired_electrons": {"+1": 1, "0": 0, "-2": 0}, "capture_of_a_carrier": {"charge_before": -2, "captures": "hole", "zero_phonon_line_eV": 3.41, "relaxation_energy_eV": 1.0, "mean_phonon_energy_meV": 72, "huang_rhys_factor": 13.9, "classical_barrier_to_nonradiative_capture_eV": 1.44, "emission_peak_if_radiative_eV": 2.41, "emission_width_at_300_K_eV": 0.67}}, "bader_charges": {"method": "Bader's partition of r²SCAN's density in our DFT code, on VASP's structures and spins, in units of e. They are usually much smaller than formal charges.", "by_the_cell's_charge": {"0": {"guest": 3.16, "atom_that_it_replaces": 3.05, "nearest_neighbours": [{"element": "O", "count": 6, "mean_charge": -1.25, "in_the_perfect_crystal": -1.23}]}, "−2": {"guest": 2.17, "atom_that_it_replaces": 3.05, "nearest_neighbours": [{"element": "O", "count": 5, "mean_charge": -1.22, "in_the_perfect_crystal": -1.22}]}}}, "second_code": {"method": "Our DFT code repeated the stable states in r²SCAN as single points on VASP's structures and spins, with its own PAW files and its own energies of the elements. It then searched each for a lower electronic state, with the spin free and the atoms held. The structures, the band edges, any change in a larger supercell and any hydrogen-like estimate are taken from the first calculation, so those aren't checked. For a localised carrier only the closed shell at its structure was repeated, since its energy is taken from that.", "levels_above_valence_band": {"(+1/0)": {"VASP_eV": 0.82, "dft_eV": 0.81, "difference_as_percent_of_the_gap": -0.1}, "(0/−2)": {"VASP_eV": 3.81, "dft_eV": 3.8, "difference_as_percent_of_the_gap": -0.2}}, "formation_energy_from_the_elements_in_mid_gap": {"VASP_eV": 5.53, "dft_eV": 5.72, "difference_as_percent": 3.4}, "search_by_charge": {"0": "It found no state more than 0.05 eV lower.", "−2": "It found no state more than 0.05 eV lower."}}}, "HSE06": {"method": {"name": "HSE06 supercell at one k-point, with the atoms relaxed from where r²SCAN left them after a search in PBEsol, and corrected for its size, with r²SCAN's changes of energy in a larger supercell of 168 atoms", "program": "Our DFT code, after the semilocal runs in VASP 6.6.1, with our own scripts for the search, the relaxations and the size correction", "known_error": "As it's run here, against 18 measured levels of s and p elements on a site (13 in Si or Ge), this method was 0.08 eV off on average, or 9% of the gap (36% at worst), and mostly too high, where guessing mid-gap is 32% off. That passed our mark. The tests of the method as it's run here weren't blind: the calculation, and our rules for which values count, were refined after results on those cases had been seen, though nothing was fitted to them. It usually binds a localised hole less deeply than the study in r²SCAN does."}, "values": {"host_band_gap_eV": 4.75, "stable_charges": [1, 0, -2], "further_charges_may_be_stable": true, "transition_levels": [{"charges": "+1/0", "above_valence_band_eV": 0.62, "below_conduction_band_eV": 4.13}, {"charges": "0/-2", "above_valence_band_eV": 3.81, "below_conduction_band_eV": 0.94}], "capture_of_a_carrier": {"charge_before": 1, "captures": "electron", "zero_phonon_line_eV": 4.13, "relaxation_energy_eV": 1.51, "mean_phonon_energy_meV": 51, "huang_rhys_factor": 29.3, "classical_barrier_to_nonradiative_capture_eV": 1.14, "emission_peak_if_radiative_eV": 2.62, "emission_width_at_300_K_eV": 0.75}}}, "DD-RSH-CAM": {"method": {"name": "DD-RSH-CAM supercell at one k-point, with the atoms relaxed from where r²SCAN left them after a search in PBEsol, and corrected for its size, with r²SCAN's changes of energy in a larger supercell of 168 atoms", "program": "Our DFT code, after the semilocal runs in VASP 6.6.1, with our own scripts for the search, the relaxations and the size correction", "known_error": "As it's run here, against 16 measured levels of s and p elements on a site (13 in Si or Ge), this method was 0.10 eV off on average, or 10% of the gap (42% at worst), and mostly too high, where guessing mid-gap is 31% off. That passed our mark. It gave no value for 2 more. The tests of the method as it's run here weren't blind: the calculation, and our rules for which values count, were refined after results on those cases had been seen, though nothing was fitted to them. Localised holes have come out over 1 eV too deep, which for Li in MgO is over 150% of the measured depth."}, "values": {"host_band_gap_eV": 5.64, "stable_charges": [1, 0, -2], "further_charges_may_be_stable": true, "transition_levels": [{"charges": "+1/0", "above_valence_band_eV": 1.5, "below_conduction_band_eV": 4.14}, {"charges": "0/-2", "above_valence_band_eV": 4.49, "below_conduction_band_eV": 1.16}], "capture_of_a_carrier": {"charge_before": 1, "captures": "electron", "zero_phonon_line_eV": 4.14, "relaxation_energy_eV": 1.66, "mean_phonon_energy_meV": 52, "huang_rhys_factor": 31.6, "classical_barrier_to_nonradiative_capture_eV": 0.93, "emission_peak_if_radiative_eV": 2.48, "emission_width_at_300_K_eV": 0.79}}}}, "agreement": "The functionals r²SCAN, HSE06 and DD-RSH-CAM agree that this defect can turn positive (a donor level) or negative (an acceptor level), and that it is stable at a charge of +1, 0 and −2. A level counts here however deep it is, and needn't dope the crystal. Further charges may be stable in HSE06 and DD-RSH-CAM. Of the levels that can be compared, (+1/0) differs most: r²SCAN, HSE06 and DD-RSH-CAM put it 17%, 13% and 27% of the way up their gaps, and differ by 14% of the gap. These results aren't independent: the hybrids start from r²SCAN's structures and spins, or from each other's, and try no other charge, and r²SCAN takes HSE06's band edges.", "formation_energy_from_the_elements_in_mid_gap": {"about": "The guest comes from its element at 0 K, and any atom that it replaces returns to its own, so no compound limits their chemical potentials. The Fermi level is in the middle of HSE06's gap, and each method has its own lowest charge there. The elements have r²SCAN's structures and magnetic orders in each method, but for weak moments and moves worth under 0.05 eV, and any change that r²SCAN found in a larger supercell is added in each. Unless it's noted otherwise, the r²SCAN and rev-vdW-DF2 values are VASP's, shifted by our DFT code's difference from it on single points in r²SCAN. The HSE06 value comes from the same code and supercells as its levels, with no dispersion forces. The rev-vdW-DF2 value comes from single points in VASP on r²SCAN's structures and spins, at each charge within 0.5 eV of the lowest in r²SCAN. HSE06's and rev-vdW-DF2's formation energies haven't been checked against measurements. HSE06's value rests on elemental Ta, and a hybrid is poorly suited to a metal with partly filled d bands.", "r²SCAN": {"program": "VASP, shifted towards our DFT code", "charge": 0, "energy_eV": 5.72}, "HSE06": {"program": "our DFT code", "charge": 0, "energy_eV": 5.75, "by_charge_with_fermi_level_at_valence_band_top_eV": {"+1": 5.13, "0": 5.75, "−2": 13.37}}, "rev-vdW-DF2": {"program": "VASP, shifted towards our DFT code", "charge": 0, "energy_eV": 5.67}, "agreement": {"on_the_sign": "they agree", "spread_eV": 0.08, "spread_as_percent_of_the_mean_size": 1}}, "explaining_quantities": {"about": "These are for the first supercell, and the charges that came out stable, except those whose energy is only an estimate. Each functional relaxes from the last one's structure, and stops once it's predicted to gain under 8 meV more (16 in r²SCAN, after its first step), so distances may be a few hundredths of an Å off its own minimum, or still the last one's. One k-point can split bonds that should be equal, by as much as 6% for a soft centre in a narrow gap, and so a splitting of that size doesn't show a real distortion. A guest's move off its site may be false too. Orbitals are Kohn–Sham ones at the supercell's one k-point, which misses the band edges, and count from that functional's own valence-band top with no correction for the cell's charge, so they aren't transition levels. The nearest atoms needn't all be bonded.", "host_band_edges_on_r²SCAN's_structure_with_the_mean_potentials_aligned": {"r²SCAN": {"valence_band_top_eV": 0.0, "conduction_band_bottom_eV": 3.63}, "HSE06": {"valence_band_top_eV": -0.72, "conduction_band_bottom_eV": 4.02}}, "host_static_permittivity_in_r²SCAN_principal_values": [20.1, 29.1, 47.3], "r²SCAN": {"moments_and_shares": "within VASP's atomic spheres", "nearest_atoms_of_the_replaced_atom_Å": {"O": [1.84, 1.91, 1.99, 1.99, 2.13, 2.16]}, "by_charge": {"+1": {"nearest_atoms_Å": {"O": [1.94, 1.96, 1.98, 1.98, 2.0, 2.03]}, "guest_off_its_site_Å": 0.17, "largest_move_of_a_host_atom_Å": 0.14, "percent_of_the_trapped_carrier_on_the_guest": 1}, "0": {"nearest_atoms_Å": {"O": [1.91, 1.95, 1.97, 1.99, 2.04, 2.04]}, "guest_off_its_site_Å": 0.1, "largest_move_of_a_host_atom_Å": 0.08, "the_cell's_moment_μB": 0, "highest_filled_orbital": {"eV": -0.11, "percent_on_the_guest": 0}, "lowest_empty_orbital": {"eV": 3.63, "percent_on_the_guest": 7}}, "-2": {"nearest_atoms_Å": {"O": [1.99, 2.06, 2.11, 2.29, 2.41, 2.47]}, "guest_off_its_site_Å": 0.12, "largest_move_of_a_host_atom_Å": 0.27, "the_cell's_moment_μB": 0, "highest_filled_orbital": {"eV": 1.95, "percent_on_the_guest": 30}, "lowest_empty_orbital": {"eV": 3.74, "percent_on_the_guest": 0}}}}, "HSE06": {"moments_and_shares": "Hirshfeld's and Voronoi's, in our DFT code", "nearest_atoms_of_the_replaced_atom_Å": {"O": [1.83, 1.91, 1.98, 1.99, 2.12, 2.15]}, "by_charge": {"+2": {"is_settled": false, "nearest_atoms_Å": {"O": [1.88, 1.9, 1.91, 2.01, 2.05, 2.15]}, "guest_off_its_site_Å": 0.21, "largest_move_of_a_host_atom_Å": 0.71, "the_cell's_moment_μB": 0, "highest_filled_orbital": {"eV": -0.09, "percent_on_the_guest": 0}, "lowest_empty_orbital": {"eV": 4.69, "percent_on_the_guest": 5}}, "+1": {"nearest_atoms_Å": {"O": [1.93, 1.96, 1.97, 1.98, 2.02, 2.03]}, "guest_off_its_site_Å": 0.19, "largest_move_of_a_host_atom_Å": 0.14, "the_cell's_moment_μB": 1, "moment_on_the_guest_μB": 0.02, "highest_filled_orbital": {"eV": -0.14, "percent_on_the_guest": 0}, "lowest_empty_orbital": {"eV": 2.1, "percent_on_the_guest": 1}}, "0": {"nearest_atoms_Å": {"O": [1.91, 1.95, 1.97, 1.99, 2.03, 2.04]}, "guest_off_its_site_Å": 0.09, "largest_move_of_a_host_atom_Å": 0.08, "the_cell's_moment_μB": 0, "highest_filled_orbital": {"eV": -0.13, "percent_on_the_guest": 0}, "lowest_empty_orbital": {"eV": 4.77, "percent_on_the_guest": 5}}, "-2": {"nearest_atoms_Å": {"O": [1.97, 2.05, 2.09, 2.35, 2.47, 2.52]}, "guest_off_its_site_Å": 0.15, "largest_move_of_a_host_atom_Å": 0.31, "the_cell's_moment_μB": 0, "highest_filled_orbital": {"eV": 2.13, "percent_on_the_guest": 30}, "lowest_empty_orbital": {"eV": 4.88, "percent_on_the_guest": 0}}}}, "DD-RSH-CAM": {"moments_and_shares": "Hirshfeld's and Voronoi's, in our DFT code", "nearest_atoms_of_the_replaced_atom_Å": {"O": [1.82, 1.9, 1.98, 1.99, 2.12, 2.14]}, "by_charge": {"+2": {"is_settled": false, "nearest_atoms_Å": {"O": [1.86, 1.89, 1.89, 1.99, 2.04, 2.14]}, "guest_off_its_site_Å": 0.21, "largest_move_of_a_host_atom_Å": 0.7, "the_cell's_moment_μB": 0, "highest_filled_orbital": {"eV": -0.09, "percent_on_the_guest": 0}, "lowest_empty_orbital": {"eV": 5.69, "percent_on_the_guest": 5}}, "+1": {"nearest_atoms_Å": {"O": [1.92, 1.95, 1.96, 1.96, 2.01, 2.02]}, "guest_off_its_site_Å": 0.2, "largest_move_of_a_host_atom_Å": 0.15, "the_cell's_moment_μB": 1, "moment_on_the_guest_μB": 0.02, "highest_filled_orbital": {"eV": -0.15, "percent_on_the_guest": 0}, "lowest_empty_orbital": {"eV": 3.81, "percent_on_the_guest": 2}}, "0": {"nearest_atoms_Å": {"O": [1.89, 1.94, 1.96, 1.99, 2.02, 2.03]}, "guest_off_its_site_Å": 0.1, "largest_move_of_a_host_atom_Å": 0.08, "the_cell's_moment_μB": 0, "highest_filled_orbital": {"eV": -0.15, "percent_on_the_guest": 0}, "lowest_empty_orbital": {"eV": 5.69, "percent_on_the_guest": 4}}, "-2": {"nearest_atoms_Å": {"O": [1.94, 2.01, 2.04, 2.42, 2.52, 2.56]}, "guest_off_its_site_Å": 0.18, "largest_move_of_a_host_atom_Å": 0.35, "the_cell's_moment_μB": 0, "highest_filled_orbital": {"eV": 2.38, "percent_on_the_guest": 34}, "lowest_empty_orbital": {"eV": 5.78, "percent_on_the_guest": 0}}}}}, "structure": {"host": {"relaxed_in": "r²SCAN", "relaxed_by": "our DFT code", "cell": {"a": 12.823, "b": 4.867, "c": 5.535, "beta": 103.8}, "sites": [["Ta", "8f", 0.1403, 0.2463, 0.2657], ["O", "4e", 0, 0.1033, 0.25], ["O", "8f", 0.1103, 0.4453, 0.9752], ["O", "8f", 0.2049, 0.0705, 0.6276]], "starting_structure": "a calculated one from the Open Quantum Materials Database"}, "defect_in_r²SCAN": {"supercell_vectors_Å": [[6.411, -7.301, 0.028], [-7.755, -2.434, 5.341], [-5.068, -7.301, -5.397]], "the_16_nearest_atoms_from_the_guest_by_charge_Å": {"+1": [["O", -1.81, -0.68, -0.22], ["O", -0.75, 1.56, 0.92], ["O", 0.93, -1.5, -0.9], ["O", -0.08, 0.87, -1.78], ["O", 0.27, -0.81, 1.8], ["O", 1.76, 0.9, 0.44], ["Ta", 2.19, 0.07, 2.42], ["O", 2.78, -1.42, 1.26], ["O", -0.73, -3.33, 0.96], ["O", 0.93, 3.32, -0.89], ["Ta", -3.57, 0.01, -0.33], ["O", -1.17, -1.67, -2.96], ["Ta", -0.75, -2.42, 2.55], ["O", 2.35, 1.55, -2.24], ["O", -2.94, 1.53, -1.44], ["Ta", -0.71, 2.48, 2.54]], "0": [["O", -0.08, 0.92, -1.68], ["O", -1.8, -0.73, -0.16], ["O", -0.75, 1.52, 1.01], ["O", 0.94, -1.56, -0.81], ["O", 0.26, -0.84, 1.84], ["O", 1.78, 0.87, 0.51], ["Ta", 2.17, 0.04, 2.48], ["O", 2.78, -1.47, 1.33], ["O", 0.95, 3.3, -0.8], ["O", -1.17, -1.71, -2.86], ["Ta", -3.56, -0.04, -0.26], ["O", -2.94, 1.49, -1.37], ["O", -0.73, -3.4, 1.05], ["O", 2.47, 1.56, -2.17], ["Ta", -0.74, -2.44, 2.61], ["Ta", -0.74, 2.46, 2.61]], "-2": [["O", -0.04, 0.98, -1.74], ["O", -1.87, -0.86, -0.15], ["O", -0.69, 1.66, 1.11], ["O", 1.25, -1.72, -0.84], ["O", 2.08, 0.96, 0.76], ["O", 0.47, -0.88, 2.26], ["O", -0.97, -1.7, -2.73], ["O", -2.79, 1.51, -1.25], ["Ta", 2.26, 0.01, 2.59], ["Ta", -3.49, -0.01, -0.16], ["O", 1.12, 3.29, -0.69], ["O", -0.53, -3.33, 1.14], ["O", 2.93, -1.48, 1.44], ["Ta", 0.73, 2.42, -2.63], ["O", 2.61, 1.56, -2.04], ["Ta", 0.8, -2.43, -2.64]]}}}, "notes": {"on all the methods": ["Charges from +2 to −2 were calculated, in a supercell of 70 atoms whose images lie 9.7 Å apart. There, at one mean-value k-point, away from Γ, VASP relaxed 88 defect structures with PBEsol, and then, with r²SCAN, the best at each charge that the defect held. A relaxation stops, often at its first step in the second functional, once it is predicted to gain under 4 meV more in the first or 8 meV in the second (16 after its first step), and that gain is counted. One that runs out of steps may have up to 50 meV left. The size correction (after Kumagai and Oba) uses a static permittivity of 20 to 47 by axis. Of the structures in PBEsol, 24 began from random distortions, at charges of +2, 0, −1 and −2, and eleven of these came to no usable end. Where PBEsol left other forms near the best there, the lowest few were relaxed in r²SCAN too. Next, two in PBEsol began from the best structure of a nearby charge. Last, at +2, 16 in PBEsol began with two of the host's O atoms joined. That stage found no clearly lower state that is counted.", "An electron that might trap itself beside it wasn't sought.", "Only the nearest neighbours are listed, so longer bonds may be left out.", "Every value leaves out spin–orbit coupling, which in r²SCAN narrows the host's gap by 0.03 eV (1%).", "The host was relaxed with its symmetry kept. On a coarser k-mesh that both codes took, VASP's gap with the supercell's PAW files differs from our DFT code's in HSE06 by −0.093 eV (−2.0%), and in DD-RSH-CAM by −0.162 eV (−2.9%). The conduction-band bottom is set by our DFT code's gap, so depths below it from VASP's cells would change by as much against VASP's own.", "DD-RSH-CAM's share of exact exchange comes from the electronic permittivity in r²SCAN, and wasn't made self-consistent. Fitted to the screening in the random-phase approximation on r²SCAN's bands, its inverse range is 1.43 Å⁻¹.", "The search can still miss a lower structure. In 91 settled defects of a random sample, twelve further random starting structures at each charge that they held lowered the least energy at some Fermi level by over 0.1 eV in 11, in r²SCAN's first supercell. The median of those falls was 0.4 eV (17% of the gap), and the largest 1.9 eV. Counting unstable charges too, 27 of 424 states fell by over 0.1 eV. This record's values include no such further random structures.", "To scale any error here, 0.1 eV is 2.1% of this crystal's gap in HSE06. The tests and other runs of ours that the methods' notes cite mostly used earlier builds of the programs."], "on r²SCAN": ["Aligned by the mean electrostatic potential, HSE06's valence-band top lies 0.72 eV below r²SCAN's, and its conduction-band bottom 0.39 eV above r²SCAN's, whose gap is 3.63 eV with the supercell's settings. Unless it is said below, a deep level stays put while those edges move, so its depth changes by that edge's shift.", "With r²SCAN, VASP also relaxed the states that are stable or nearly so in a larger supercell, of 168 atoms whose images lie 12.8 Å apart, and corrected them likewise. That changed their energies by +0.18 eV at +2, +0.04 eV at +1 with the hole trapped, +0.01 eV at 0, +0.02 eV at −1 and +0.06 eV at −2. The results include those changes, while the structures and the relaxation that follows a capture are the first cell's. Any other charge takes the change of the nearest one that was repeated without a trapped carrier. Counting from the valence-band top, the first cell alone gave (+1/0) at 0.85 eV; (0/−2) at 3.78 eV.", "At the level (+1/0) the hole is localised on a single O (one with 1 Sb and 1 Ta neighbours). Its energy is taken from the orbital that it empties, in the distorted cell with that orbital filled, since r²SCAN would spread it out, and moves with the valence-band top from r²SCAN to HSE06. The level (0/−2) takes more than one electron at once (negative U), and there the charge −1 lies 0.39 eV higher.", "At a charge of 0, it has 6 O at 1.91 to 2.04 Å, where Ta had 6 O at 1.84 to 2.15 Å. At a charge of −2, it has 5 O at 1.99 to 2.41 Å, where Ta had 6 O at 1.84 to 2.15 Å (of which 1 O is now 2.47 Å away). At a charge of +1 the defect has the localised hole. 78% of its orbital is on one O, with 7% on another O nearby. The first O's bond to Sb, of 1.91 Å, lengthens by 0.07 Å, and its bond to Ta, of 1.92 Å, lengthens by 0.25 Å.", "At a charge of +2 it or the atoms near it can rearrange, but the best such structure that was found misses being stable by 0.23 eV where it comes nearest: it has 6 O at 1.89 to 2.16 Å, where Ta had 6 O at 1.84 to 2.15 Å, and one O atom has moved 0.7 Å off its site, and two O have formed a bond of 1.54 Å.", "At a charge of −2 the defect can capture a hole from the valence-band top, which frees 3.41 eV. The atoms then move, by 2.6 amu^½ Å in mass-weighted distance, and give 1.00 eV to phonons, so the emission peaks at 2.41 eV. Of that relaxation, 0.25 eV is the correction for the cell's size, mostly for the ions' polarisation beyond it. The motion and its forces are only those within the cell. By the forces that set off that motion, the phonons' mean energy is 72 meV, and so the Huang–Rhys factor is 14. That makes the band 0.63 eV wide at half its height in the cold, and 0.67 eV at 300 K. The two states' parabolas cross 1.4 eV up, which is the classical barrier to capture without light. Any error in HSE06's gap passes into these energies. This capture is at the level (−1/−2), 3.41 eV above the valence-band top and 1.33 eV below the conduction-band bottom. That isn't among the levels above, since the state at a charge of −1 misses being stable by 0.39 eV where it comes nearest. In that state, with one unpaired electron, it has 6 O at 1.97 to 2.21 Å, where Ta had 6 O at 1.84 to 2.15 Å. Stiff modes rule the phonons' mean energy, so the Huang–Rhys factor is a lower bound. The hole is taken from its band's edge, though by this method it first traps itself in this crystal, by 0.50 eV, which would lower the zero-phonon line by as much. In our tests of an earlier version of this method in GaN, emission peaks were 0.15 to 0.9 eV too low, or 4 to 26% of its gap.", "By this method a hole also traps itself in the perfect crystal, by 0.50 eV, so no more than the rest of its depth binds it to the defect.", "O₂ is taken as no richer than at 1000 K and 1 bar, and all else is at 0 K. With the Fermi level less than 0.84 eV above the valence-band top, or less than 0.94 eV below the conduction-band bottom, its energy is below zero, so it would form until it had pushed the Fermi level back. When neutral it costs about nothing, so it mixes freely with the host.", "In such a compound of Ta, HSE06's gap may be too wide as well as too narrow, and the levels' depths err with it. The edges' error also passes into the formation energies of charged states, and of those with a shallow or localised carrier.", "The chemical potentials rest on energies at 0 K in r²SCAN, by our DFT code, of the elements, the host and any competing phases, each relaxed within its symmetry and searched for lower magnetic states in small cells. Those phases were picked from lists of known and predicted crystals by earlier calculations and learned potentials' estimates, so one may have been missed. Unmeasured cells that seem to be only the host with a little of the guest weren't counted.", "The formation energy depends only on the difference between the two chemical potentials, and other pairs may give the same.", "The potentials depend on a compound of which our lists have no measured structure. If it isn't really so stable, the defect would usually cost less."], "on HSE06": ["Our DFT code then relaxed the perfect cell and five of the defect's structures in HSE06, on the same lattice. The perfect cell's atoms moved by up to 0.04 Å, which gained 0.10 eV, and the defect's structures were given the same moves beforehand. The valence-band top and the gap of 4.75 eV are HSE06's by our DFT code for the crystal's own cell, whose atoms were relaxed likewise, but on a k-mesh and with its symmetry kept. That widened the gap by 0.01 eV.", "At a charge of +2, some of the holes are in a bond between the host's own O atoms. In HSE06 the lowest such bond that we found in the perfect crystal, calculated likewise, has its own level (+2/0) 0.67 eV above the valence-band top. The defect's state in HSE06 lies 0.46 eV higher than it would with such holes in such bonds far away, so they are taken as the host's, and that method counts no charge from +2 up. Whether a charge more positive than +1 is stable isn't known.", "At each structure's end our DFT code searched for a lower electronic state, with the net spin free. The atoms were held in that search, so it can miss a state that is lower only once they have moved. For the states that count it found none more than 0.03 eV lower.", "With r²SCAN, VASP also relaxed the states that are stable or nearly so in a larger supercell, of 168 atoms whose images lie 12.8 Å apart, and corrected them likewise. That changed their energies by +0.18 eV at +2, +0.04 eV at +1, +0.01 eV at 0, +0.02 eV at −1 and +0.06 eV at −2. HSE06 wasn't run in that cell, and its energies at those charges are given the same changes. Any other charge takes the change of the nearest one that was repeated without a trapped carrier. Where its own hole is spread and not trapped, that state takes the change of the one without it.", "As the Fermi level rises through the gap, the defect's charge seems to go from +2 to +1, then 0, then −2. (+2/+1) isn't settled, and came out 0.27 eV above the valence-band top and 4.48 eV below the conduction-band bottom. (+1/0) lies 0.62 eV above the valence-band top and 4.13 eV below the conduction-band bottom. (0/−2) lies 3.81 eV above the valence-band top and 0.94 eV below the conduction-band bottom. It takes more than one electron at once (negative U), and there the charge −1 lies 0.50 eV higher.", "Counting from the valence-band top, the study from r²SCAN's energies, in HSE06's gap of 4.74 eV on r²SCAN's structure, has (+1/0) at 0.82 eV; (0/−2) at 3.81 eV. That study's energy at a charge of +1 isn't plain r²SCAN's, whose self-interaction tends to spread a carrier. The trapped hole's energy is taken from its orbital, as calculated in the same structure without that carrier.", "At a charge of 0, it has 6 O at 1.91 to 2.04 Å, where Ta had 6 O at 1.83 to 2.15 Å. At a charge of +1, with one unpaired electron and 81% of the atoms' spin on one O, it has 6 O at 1.93 to 2.03 Å, where Ta had 6 O at 1.83 to 2.15 Å. At a charge of +2, it has 6 O at 1.88 to 2.15 Å, where Ta had 6 O at 1.83 to 2.15 Å, and one O atom has moved 0.7 Å off its site, and two O have formed a bond of 1.50 Å. At a charge of −2, it has 4 O at 1.97 to 2.35 Å, where Ta had 6 O at 1.83 to 2.15 Å (of which 2 O are now 2.47 to 2.52 Å away).", "The defect's own relaxation in HSE06 gained 0.04 eV at +2, 0.03 eV at +1, 0.01 eV at 0, 0.02 eV at −1 and 0.04 eV at −2. With self-interaction taken out, the study in r²SCAN traps a hole 0.82 eV from the valence-band top, at a charge of +1. Methods can differ by half an eV or more on such a carrier, even on one structure.", "At a charge of +1 the defect can capture an electron from the conduction-band bottom, which frees 4.13 eV. The atoms then move, by 3.6 amu^½ Å in mass-weighted distance, and give 1.51 eV to phonons, so the emission peaks at 2.62 eV. Of that relaxation, 0.34 eV is the correction for the cell's size, mostly for the ions' polarisation beyond it. The motion and its forces are only those within the cell. By the forces that set off that motion, the phonons' mean energy is 51 meV, and so the Huang–Rhys factor is 29. That makes the band 0.66 eV wide at half its height in the cold, and 0.75 eV at 300 K. The two states' parabolas cross 1.1 eV up, which is the classical barrier to capture without light. Any error in HSE06's gap passes into these energies. Stiff modes rule the phonons' mean energy, so the Huang–Rhys factor is a lower bound. This hybrid's light, as it's calculated here, wasn't checked against measurement.", "That near the valence-band top, and at so high a charge, (+2/+1) may not lie in the gap at all, given the error of the correction for the cell's size.", "In such a compound of Ta, HSE06's gap may be too wide as well as too narrow, and the levels' depths err with it.", "The search can miss holes that are trapped on separate anions, and the hybrid was given a further start for them only where its notes say so, on one choice of atoms. So a state with several holes may lie lower than any here, by some tenths of an eV or more, which would move or add levels on the valence band's side.", "This Sb has no valence electron left to give once the defect's charge is 0, so at +2 the further holes are on the host's atoms."], "on DD-RSH-CAM": ["Our DFT code then relaxed the perfect cell and five of the defect's structures in DD-RSH-CAM, on the same lattice. The perfect cell's atoms moved by up to 0.07 Å, which gained 0.39 eV, and the defect's structures were given the same moves beforehand. The valence-band top and the gap of 5.64 eV are DD-RSH-CAM's by our DFT code for the crystal's own cell, whose atoms were relaxed likewise, but on a k-mesh and with its symmetry kept. That widened the gap by 0.02 eV. DD-RSH-CAM's share of exact exchange falls from 100% at short range to 19% at long range, which is the inverse of the crystal's electronic permittivity, and is half way between at 0.3 Å. Where a band edge is made of d levels whose shell isn't full, DD-RSH-CAM's gap can be far too wide: by 1 to 3 eV in the monoxides from MnO to NiO (Liu et al., 2020, J. Phys.: Condens. Matter 32, 015502). In our tests it is 0.7 eV too wide in TiO₂, whose shell is empty, and in LiCoO₂, whose cobalt has no moment, it is 6.5 eV where HSE06 gives 4.2.", "At a charge of +2, some of the holes are in a bond between the host's own O atoms. In DD-RSH-CAM the lowest such bond that we found in the perfect crystal, calculated likewise, has its own level (+2/0) 1.27 eV above the valence-band top. The defect's state in DD-RSH-CAM lies 0.32 eV higher than it would with such holes in such bonds far away, so they are taken as the host's, and that method counts no charge from +2 up. Whether a charge more positive than +1 is stable isn't known.", "At each structure's end our DFT code searched for a lower electronic state, with the net spin free. The atoms were held in that search, so it can miss a state that is lower only once they have moved. For the states that count it found none more than 0.03 eV lower.", "With r²SCAN, VASP also relaxed the states that are stable or nearly so in a larger supercell, of 168 atoms whose images lie 12.8 Å apart, and corrected them likewise. That changed their energies by +0.18 eV at +2, +0.04 eV at +1, +0.01 eV at 0, +0.02 eV at −1 and +0.06 eV at −2. DD-RSH-CAM wasn't run in that cell, and its energies at those charges are given the same changes. Any other charge takes the change of the nearest one that was repeated without a trapped carrier. Where its own hole is spread and not trapped, that state takes the change of the one without it.", "As the Fermi level rises through the gap, the defect's charge seems to go from +2 to +1, then 0, then −2. (+2/+1) isn't settled, and came out 0.73 eV above the valence-band top and 4.91 eV below the conduction-band bottom. (+1/0) lies 1.50 eV above the valence-band top and 4.14 eV below the conduction-band bottom. (0/−2) lies 4.49 eV above the valence-band top and 1.16 eV below the conduction-band bottom. It takes more than one electron at once (negative U), and there the charge −1 lies 0.58 eV higher.", "Counting from the valence-band top, the study from r²SCAN's energies, in HSE06's gap of 4.7 eV, has (+1/0) at 0.82 eV; (0/−2) at 3.81 eV. That puts (+1/0) 3.92 eV and (0/−2) 0.93 eV below HSE06's conduction-band bottom. That study's energy at a charge of +1 isn't plain r²SCAN's, whose self-interaction tends to spread a carrier. The trapped hole's energy is taken from its orbital, as calculated in the same structure without that carrier.", "At a charge of 0, it has 6 O at 1.89 to 2.03 Å, where Ta had 6 O at 1.82 to 2.14 Å. At a charge of +1, with one unpaired electron and 86% of the atoms' spin on one O, it has 6 O at 1.92 to 2.02 Å, where Ta had 6 O at 1.82 to 2.14 Å. At a charge of +2, it has 6 O at 1.86 to 2.14 Å, where Ta had 6 O at 1.82 to 2.14 Å, and one O atom has moved 0.7 Å off its site, and two O have formed a bond of 1.48 Å. At a charge of −2, it has 3 O at 1.94 to 2.04 Å, where Ta had 6 O at 1.82 to 2.14 Å (of which 3 O are now 2.42 to 2.56 Å away).", "The defect's own relaxation in DD-RSH-CAM gained 0.06 eV at +2, 0.04 eV at +1, 0.01 eV at 0, 0.04 eV at −1 and 0.09 eV at −2. With self-interaction taken out, the study in r²SCAN traps a hole 0.82 eV from the valence-band top, at a charge of +1. Methods can differ by half an eV or more on such a carrier, even on one structure.", "At a charge of +1 the defect can capture an electron from the conduction-band bottom, which frees 4.14 eV. The atoms then move, by 3.7 amu^½ Å in mass-weighted distance, and give 1.66 eV to phonons, so the emission peaks at 2.48 eV. Of that relaxation, 0.35 eV is the correction for the cell's size, mostly for the ions' polarisation beyond it. The motion and its forces are only those within the cell. By the forces that set off that motion, the phonons' mean energy is 52 meV, and so the Huang–Rhys factor is 32. That makes the band 0.69 eV wide at half its height in the cold, and 0.79 eV at 300 K. The two states' parabolas cross 0.93 eV up, which is the classical barrier to capture without light. Any error in DD-RSH-CAM's gap passes into these energies. Stiff modes rule the phonons' mean energy, so the Huang–Rhys factor is a lower bound. This hybrid's light, as it's calculated here, wasn't checked against measurement.", "The search can miss holes that are trapped on separate anions, and the hybrid was given a further start for them only where its notes say so, on one choice of atoms. So a state with several holes may lie lower than any here, by some tenths of an eV or more, which would move or add levels on the valence band's side.", "This Sb has no valence electron left to give once the defect's charge is 0, so at +2 the further holes are on the host's atoms."]}, "run_times": ["HSE06 single point, with a search for lower states, in our DFT code, 2 runs (70 atoms): 206 to 444 s each on 8 vCPUs (AMD EPYC, Intel Xeon).", "HSE06 relaxation, with a search for lower states, in our DFT code (70 atoms): 16 s on one H200.", "HSE06 band edges of the host in our DFT code (14 atoms): 24 s on 16 vCPUs (AMD EPYC).", "HSE06 relaxation of the host's own cell in our DFT code (14 atoms): 191 s on 8 vCPUs (Intel Xeon).", "HSE06 band edges of the host in our DFT code (14 atoms): 157 s on 8 vCPUs (Intel Xeon).", "HSE06 relaxation, with a search for lower states, in our DFT code, 5 runs (70 atoms): 482 to 3,159 s each on 8 vCPUs (AMD EPYC, Intel Xeon).", "DD-RSH-CAM single point, with a search for lower states, in our DFT code, 2 runs (70 atoms): 620 to 852 s each on 8 vCPUs (AMD EPYC, Intel Xeon).", "DD-RSH-CAM relaxation, with a search for lower states, in our DFT code, 6 runs (70 atoms): 625 to 5,900 s each on 8 vCPUs (AMD EPYC, Intel Xeon).", "DD-RSH-CAM band edges of the host in our DFT code (14 atoms): 86 s on 16 vCPUs (AMD EPYC).", "DD-RSH-CAM relaxation of the host's own cell in our DFT code (14 atoms): 487 s on 8 vCPUs (Intel Xeon).", "DD-RSH-CAM band edges of the host in our DFT code (14 atoms): 159 s on 8 vCPUs (AMD EPYC).", "HSE06 single point of a reference in our DFT code, 2 runs (1 to 2 atoms): 27 to 36 s each on 8 vCPUs (AMD EPYC).", "r²SCAN single point, with a search for lower states, in our DFT code, 4 runs (70 atoms): 41 to 219 s each on 8 vCPUs (AMD EPYC, Intel Xeon).", "r²SCAN single point of a reference in our DFT code, 2 runs (1 to 2 atoms): 4 to 5 s each on 8 vCPUs (AMD EPYC)."]}